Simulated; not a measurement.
{"formula": "Ta2Fe3Si", "space_group": "P6_3/mmc", "property": "orbital make-up of the electronic states", "method": {"name": "r²SCAN, with Löwdin's projections of the states", "program": "our DFT code", "known_error": "In our tests on 61 crystals, our DFT code and VASP agreed within 0.05 eV on a centre and 1 point on a share nine times in ten, but another choice of orbitals often changes a share by 10 to 60% of itself, and typically moves a centre by 0.1 eV, or by 0.3 for an early metal's d and 0.7 for a metal's p."}, "notes": ["Our DFT code projects the states on free atoms' orbitals, made orthogonal by Löwdin's method, and our own script averages over energy, so counts and shares are approximate.", "A shell's centre is the mean energy of the middle 80% of its filled states, over all its element's atoms, and its marks are the means around their 10% and 90% points. Its count includes its share of the bonds, so a formally empty shell has one too.", "Energies are from the Fermi level, and states are counted down to −12 eV, or −17 for Ta 5d and Si 3p. A shell may have gaps between its marks, so its centre is a mean and needn't be a level. Weight in a distant band can pull a mark far out, and the centre too.", "Densities of states are of both spins, and are converged to about 5%, except beside narrow peaks and in dips. Those at the Fermi level are averaged over about 0.1 eV, so beside a steep edge they take in its tail.", "The rest of the states lies in shells that aren't named, such as most elements' outer s, or in no orbital, as between the atoms. Most metals' empty p shells aren't projected on, so their neighbours' counts and shares take in part of that weight.", "These states are calculated without spin–orbit coupling, which would split Ta 5d.", "The remaining notes are on the crystal's structure and ground state.", "r²SCAN can give a metal moments that are too large, or that the real one lacks, and can choose the wrong order."], "structure": {"cell": {"a": 4.802, "c": 7.917}, "sites": [["Ta", "4f", "1/3", "2/3", 0.0625], ["Fe", "6h", 0.8298, 0.6596, 0.25], ["Si", "2a", 0, 0, 0]], "relaxed_in": "r²SCAN", "starting_structure": "a calculated one from the Open Quantum Materials Database"}, "values": {"filled_shells": {"Ta 5d": {"electrons_per_atom": 4.1, "centre_eV": -2.65, "lower_mark_eV": -5.6, "upper_mark_eV": -0.5}, "Fe 3d": {"electrons_per_atom": 6.8, "centre_eV": -2.79, "lower_mark_eV": -4.8, "upper_mark_eV": -1.1}, "Si 3p": {"electrons_per_atom": 3.2, "centre_eV": -4.45, "lower_mark_eV": -6.8, "upper_mark_eV": -1.4}}, "states_at_the_fermi_level_per_eV_per_atom": 0.98, "mean_states_per_eV_per_atom_in_ranges_from_the_fermi_level": {"−1.5 to 0 eV": 0.65, "−0.3 to 0 eV": 0.62, "0 to 0.3 eV": 0.76, "0 to 1.5 eV": 0.9}, "shares_at_the_fermi_level_percent": {"Fe 3d": 47, "Ta 5d": 43, "Si 3p": 3, "the rest": 7}, "states_at_the_fermi_level_per_eV_per_atom_of_its_element": {"Ta 5d": 1.25, "Fe 3d": 0.93, "Si 3p": 0.16}}, "ground_state": {"method": "r²SCAN", "program": "our DFT code", "energy_above_hull_meV_per_atom": 0, "magnetic_order": "antiferromagnetic"}, "notes_on_the_results": {"notes": ["Within 1.5 eV of the Fermi level the density of states, per eV and atom and averaged over about 0.1 eV, is highest (1.23) at +0.90 eV. Within 1.5 eV of the Fermi level it is lowest (0.36) at −0.25 eV."]}, "run_times": {"this_property": ["Our DFT code, r²SCAN single point with density of states (12 atoms, 405 k-points, 2,304-point k-mesh for the density of states, spin-polarised): 58 s on 16 vCPUs (AMD EPYC)."]}}